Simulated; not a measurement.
{"film": "amorphous MgSiO₃", "guest": "Ge", "method": "Plane-wave PAW DFT in our DFT code, at Γ, in fixed periodic cells with one added atom of the guest. Many starts were proposed by a learned potential, and r²SCAN found every structure here, with a cutoff of 330 eV, coarse grids and a held total spin. Energies are single points at those structures, with a free spin and the program's search for lower electronic states, in r²SCAN, r²SCAN+rVV10 and PBEsol at 570 eV, and in HSE06 and DD-PBE0 at 510 eV. (The cutoffs are smooth, and the program's warnings quote their upper ends, 10% higher.) Another method may prefer another site, spin or path than r²SCAN's. DD-PBE0 is PBE0 with 1/ε∞ of exact exchange, here 0.4. A full shell with a wide gap was tested for a magnetic state only in r²SCAN. There is no spin–orbit coupling, and no thermal or zero-point term. A cell's highest filled and lowest empty Kohn–Sham levels are given where they lie at the guest, shifted for its images, which can put them outside the gap.", "cells": "The film is modelled by 5 periodic cells, with no surface, which were chosen from 8 for a low energy and a wide gap. They were quenched from the melt, with springs to keep hot anions from pairing: 5 by the learned potential NEP89, under 1 GPa, at a median of about 9 K/ps. The learned potential PET-MAD-S 1.6 then annealed each briefly and kept whichever of 210 or more local disturbances lowered it, and r²SCAN+rVV10 relaxed it to zero stress. This record uses 2 of them.", "check_against_measurements": "We found no measured energy of solution or charge level to check these against. Ten ions' bonds in silica, two silicate glasses and As₂Se₃ were a mean of 3.7% from those in X-ray absorption, and mostly too long, which missed our mark of 3%. The measured ions have compensating charges nearby, which these lack, and six are in a glass of another composition.", "known_errors": "Cells scatter by a median 0.14 eV, and in 10 trials another seed's first search moved the stablest energy by a mean of 0.15 eV (each about 6% of a typical one), and at worst by 0.65 eV. In cells four times as large, 9 energies at charge +1 moved by a mean of 0.02 eV (about 1%), 16 at +2 by 0.10 eV (2%), and 10 at higher charges by 0.25 eV (5%), and at worst by 0.53 eV. About a tenth of charged sites have a potential that is centred away from the guest, and can be further off. VASP's r²SCAN, at the same structures, differed from 21 energies of solution by a mean of 0.04 eV (1.5%). A search twice as hard found a site over 0.1 eV lower for 16 of 81 charges, and ended that much higher for 3. Real films have rarer and deeper sites, and other defects, than a few small cells do, and their density may differ.", "film_alone": {"atoms_in_a_cell": {"Mg": 22, "O": 66, "Si": 22}, "density_g_per_cm3": 2.81, "r²SCAN_permittivity_at_Γ_as_a_median_of_three_cells": {"static": 7.14, "optical": 2.53}, "gap_at_Γ_eV": {"r²SCAN": 4.49, "r²SCAN+rVV10": 4.39, "PBEsol": 3.8, "HSE06": 5.57, "DD-PBE0": 7.84}}, "definitions": "An energy of solution is that of moving one atom from its own crystal (diamond-type Ge, relaxed in each semilocal method on a dense mesh), or from the vacuum, to the lowest site found in a cell. Any electrons go to or from the middle of that method's gap. A real contact sets another Fermi level, and each eV higher adds the charge × 1 eV, so a negative energy needn't mean that the metal dissolves. A charge is the whole cell's, and needn't be the guest's oxidation state. Its images are corrected by Kumagai and Oba's scheme. Charges from 0 to +4 were tried. A learned potential relaxed over 100 starts in a cell, in its voids and its bonds, and at each charge r²SCAN relaxed the lowest few and some others. In cell 1 r²SCAN also started from low sites found there for Pt, Mn, Cu and Sn. In cell 2 r²SCAN also started from low sites found there for Zn, Cr, Ga and Sn. The guest replaces no atom, so a slow reaction with the film could end lower. A charge has values only if r²SCAN leaves no loose electron, hole or spin in the film in at least half of the cells, though the film's own bonds may take up or give a pair of electrons. A level under 0 or over the gap lies in a band. Two of the film's atoms count as bonded up to 0.33 Å over their covalent radii's sum, unless both are Si, Ge, B or P and they share two or more N, O or C neighbours. A bond is listed as broken or made only if their distance also changes by over 0.5 Å, and a metal's contacts with metals, Si or Ge aren't listed.", "stablest_charge_at_mid-gap": {"r²SCAN": "+2", "r²SCAN+rVV10": "+2", "PBEsol": "+2", "HSE06": "+2", "DD-PBE0": "+2"}, "its_mean_energy_of_solution_eV": {"from_its_crystal": {"r²SCAN": 0.56, "r²SCAN+rVV10": 0.31, "PBEsol": 0.17}, "from_the_free_atom": {"r²SCAN": -3.32, "r²SCAN+rVV10": -3.74, "PBEsol": -3.98, "HSE06": -3.68, "DD-PBE0": -4.09}}, "references'_moments_μB": {"the_free_atom": 2.0}, "mean_charge_levels_over_the_valence_edge_eV": {"r²SCAN": {"+4/+2": 0.2, "+2/0": 3.23}, "r²SCAN+rVV10": {"+4/+2": 0.2, "+2/0": 3.21}, "PBEsol": {"+4/+2": -0.04, "+2/0": 3.05}, "HSE06": {"+4/+2": 1.1, "+2/0": 4.11}, "DD-PBE0": {"+4/+2": 2.54, "+2/0": 5.43}}, "methods_agree_on": {"the_stablest_charge": true, "the_sign_from_its_crystal": true, "the_sign_from_the_free_atom": true}, "by_charge": {"0": {"mean_from_its_crystal_eV": {"r²SCAN": 2.54, "r²SCAN+rVV10": 2.35, "PBEsol": 2.46}, "mean_from_the_free_atom_eV": {"r²SCAN": -1.34, "r²SCAN+rVV10": -1.71, "PBEsol": -1.69, "HSE06": -1.03, "DD-PBE0": -1.07}, "r²SCAN_lowest_sites": {"cell 1": {"from_its_crystal_eV": 2.65, "film's_bonds_changed": {"broken": {"Mg–O": 1}, "made": {"Mg–O": 2}}, "neighbours_Å": "O 2.01, Mg 2.81", "guest's_Bader_charge_e": -0.02, "cell's_moment_μB": 2.0, "guest's_Hirshfeld_moment_μB": 1.18, "highest_filled_level": {"over_the_film's_valence_edge_eV": 2.48, "share_on_the_guest": 0.57}, "lowest_empty_level": {"over_the_film's_valence_edge_eV": 3.99, "share_on_the_guest": 0.53}, "atoms_within_3.6_Å_of_the_guest_xyz": "O -1.05 -0.31 -1.68; O 2.50 0.76 0.79; Mg -0.65 2.72 0.19; Si -2.01 0.97 -2.20; O -1.78 2.31 -1.34; O 0.81 2.78 1.52; Mg 0.85 -0.30 -3.20; Mg -2.29 -0.59 2.35; O -1.17 -2.17 2.27; Mg -2.69 -1.68 -1.31; O 1.32 -3.10 -0.71; Mg 0.87 -2.09 2.63; O 1.50 -0.27 3.15; Si 2.34 2.26 1.40"}, "cell 2": {"from_its_crystal_eV": 2.43, "film's_bonds_changed": {"broken": {"Mg–O": 2}, "made": {"Mg–O": 2}}, "neighbours_Å": "O 2.04, O 2.26, Mg 2.66", "guest's_Bader_charge_e": -0.01, "cell's_moment_μB": 0, "highest_filled_level": {"over_the_film's_valence_edge_eV": 2.52, "share_on_the_guest": 0.53}, "atoms_within_3.6_Å_of_the_guest_xyz": "O 0.84 -0.10 1.86; O -0.94 -2.01 0.45; Mg -0.91 0.67 2.36; Mg 2.07 -1.48 -0.77; O -1.08 -1.71 -2.07; Si -0.51 -2.75 -0.98; Si 2.47 -0.05 2.05; O 1.02 -3.12 -0.71; O 2.93 -1.38 1.15; Si -0.98 -2.63 1.99; O 0.90 1.23 -3.10; O -1.18 -1.38 2.96; O -0.72 2.76 2.05"}}}, "+1": {"mean_from_its_crystal_eV": {"r²SCAN": 1.72, "r²SCAN+rVV10": 1.51, "PBEsol": 1.53}, "mean_from_the_free_atom_eV": {"r²SCAN": -2.16, "r²SCAN+rVV10": -2.55, "PBEsol": -2.62, "HSE06": -2.18, "DD-PBE0": -2.44}, "r²SCAN_lowest_sites": {"cell 1": {"from_its_crystal_eV": 1.77, "charge_correction_in_that_eV": 0.28, "film's_bonds_changed": {"broken": {"Mg–O": 1}, "made": {"Mg–O": 1}}, "neighbours_Å": "O 2.01, O 2.04, Mg 3.00", "guest's_Bader_charge_e": 0.7, "cell's_moment_μB": 1.0, "guest's_Hirshfeld_moment_μB": 0.59, "highest_filled_level": {"over_the_film's_valence_edge_eV": 1.97, "share_on_the_guest": 0.58}, "lowest_empty_level": {"over_the_film's_valence_edge_eV": 3.71, "share_on_the_guest": 0.55}, "atoms_within_3.6_Å_of_the_guest_xyz": "O 0.78 -1.70 0.73; O 1.68 1.11 0.34; O -1.81 0.02 -2.15; O 0.87 0.07 2.84; Mg 0.05 0.01 -3.00; Mg 0.00 -1.71 2.49; Mg 2.97 0.21 -0.93; Si 1.52 2.64 1.00; Si 1.69 -2.78 -0.05; O -0.02 3.12 0.99; O -1.99 -1.82 2.03; O 2.84 -1.84 -0.75; O -1.61 0.94 2.93; O 2.09 0.01 -2.77; Mg 2.74 0.53 2.25"}, "cell 2": {"from_its_crystal_eV": 1.67, "charge_correction_in_that_eV": 0.16, "film's_bonds_changed": {"broken": {"Mg–O": 8}, "made": {"Mg–O": 10}}, "neighbours_Å": "O 2.00, O 2.03, Mg 3.02", "guest's_Bader_charge_e": 0.68, "cell's_moment_μB": 1.0, "guest's_Hirshfeld_moment_μB": 0.6, "highest_filled_level": {"over_the_film's_valence_edge_eV": 2.13, "share_on_the_guest": 0.59}, "lowest_empty_level": {"over_the_film's_valence_edge_eV": 3.9, "share_on_the_guest": 0.54}, "atoms_within_3.6_Å_of_the_guest_xyz": "O -0.80 -1.16 1.41; O 1.46 -0.17 1.41; Si 0.70 -1.48 2.02; Mg 0.19 -2.91 -0.79; O 0.95 1.64 -2.54; O 1.14 -2.82 1.15; O -0.63 -0.32 -3.21; Mg 1.68 1.66 2.34; O -0.07 2.91 1.69; O -2.29 1.36 2.10; O 1.02 -2.25 -2.40; Mg -2.30 -0.76 2.59; O -0.35 3.41 -1.04"}}}, "+2": {"mean_from_its_crystal_eV": {"r²SCAN": 0.56, "r²SCAN+rVV10": 0.31, "PBEsol": 0.17}, "mean_from_the_free_atom_eV": {"r²SCAN": -3.32, "r²SCAN+rVV10": -3.74, "PBEsol": -3.98, "HSE06": -3.68, "DD-PBE0": -4.09}, "r²SCAN_lowest_sites": {"cell 1": {"from_its_crystal_eV": 1.36, "charge_correction_in_that_eV": 1.02, "film's_bonds_changed": {"broken": {"Mg–O": 1}, "made": {"Mg–O": 1}}, "neighbours_Å": "O 1.96, O 2.00, O 2.03", "guest's_Bader_charge_e": 1.37, "cell's_moment_μB": 0, "atoms_within_3.6_Å_of_the_guest_xyz": "O 1.68 0.96 -0.33; O 0.76 -1.84 0.12; O 0.74 -0.06 1.89; Mg 0.00 -2.01 1.93; O -1.64 0.81 2.15; O 0.00 2.93 0.35; Si 1.56 2.51 0.34; Si -0.29 0.58 3.02; O -1.64 -0.12 -2.64; O -1.98 -1.99 1.42; Mg 2.83 0.40 1.60; Mg 3.04 0.05 -1.53; Si 1.68 -2.92 -0.66"}, "cell 2": {"from_its_crystal_eV": -0.24, "charge_correction_in_that_eV": 0.49, "film's_bonds_changed": {"broken": {"Mg–O": 22, "Si–O": 1}, "made": {"Mg–O": 21, "Si–O": 1}}, "neighbours_Å": "O 1.91, O 1.94, O 1.94", "guest's_Bader_charge_e": 1.35, "cell's_moment_μB": 0, "highest_filled_level": {"over_the_film's_valence_edge_eV": -0.14, "share_on_the_guest": 0.46}, "atoms_within_3.6_Å_of_the_guest_xyz": "O -0.52 0.68 1.70; O -1.51 -1.15 -0.38; O -0.77 1.42 -1.08; Si 0.83 0.61 2.64; O -0.36 -0.76 -2.77; Mg -2.48 0.03 -1.83; O 1.41 -0.94 2.59; Si 0.13 2.58 -1.82; Si -1.76 -2.62 0.33; O 2.28 -0.04 -2.29; Si 0.97 0.12 -3.19; O 1.96 1.71 2.30; Mg 2.77 -1.69 -1.36; O 2.78 -2.10 0.53; O 1.54 3.01 -1.04"}}}, "+3": {"mean_from_its_crystal_eV": {"r²SCAN": 2.92, "r²SCAN+rVV10": 2.63, "PBEsol": 2.45}, "mean_from_the_free_atom_eV": {"r²SCAN": -0.96, "r²SCAN+rVV10": -1.43, "PBEsol": -1.7, "HSE06": -1.61, "DD-PBE0": -2.26}, "r²SCAN_lowest_sites": {"cell 1": {"from_its_crystal_eV": 4.19, "charge_correction_in_that_eV": 2.07, "film's_bonds_changed": {"broken": {"Mg–O": 8}, "made": {"Mg–O": 7}}, "neighbours_Å": "O 1.81, O 1.85, O 1.94, O 2.21, O 2.23, Mg 2.98", "guest's_Bader_charge_e": 1.89, "cell's_moment_μB": 1.0, "guest's_Hirshfeld_moment_μB": 0.4, "highest_filled_level": {"over_the_film's_valence_edge_eV": -0.06, "share_on_the_guest": 0.36}, "lowest_empty_level": {"over_the_film's_valence_edge_eV": 1.27, "share_on_the_guest": 0.37}, "atoms_within_3.6_Å_of_the_guest_xyz": "O 0.50 0.05 -1.74; O 1.39 -0.81 0.91; O 0.89 1.69 0.33; O -0.81 -2.04 0.29; O -2.10 -0.18 -0.73; Si -0.40 2.44 1.03; O -0.85 1.52 2.28; O -1.43 2.50 -0.30; Si -2.29 -1.76 -0.43; Mg -0.41 -0.59 2.89; Mg -0.53 2.02 -2.16; Si 1.46 -0.99 -2.60; Si 2.67 -0.13 1.75; Mg 2.22 -2.53 0.22; O 2.06 -2.22 -1.78; Mg -3.26 1.33 -0.44; Mg 2.76 2.27 -0.21"}, "cell 2": {"from_its_crystal_eV": 1.65, "charge_correction_in_that_eV": 1.36, "film's_bonds_changed": {"broken": {"Mg–O": 24, "Si–O": 1}, "made": {"Mg–O": 22, "Si–O": 1}}, "neighbours_Å": "O 1.77, O 1.79, O 1.83", "guest's_Bader_charge_e": 1.88, "cell's_moment_μB": 1.0, "guest's_Hirshfeld_moment_μB": 0.51, "highest_filled_level": {"over_the_film's_valence_edge_eV": -1.11, "share_on_the_guest": 0.43}, "lowest_empty_level": {"over_the_film's_valence_edge_eV": 0.62, "share_on_the_guest": 0.48}, "atoms_within_3.6_Å_of_the_guest_xyz": "O -0.23 0.57 1.66; O -0.47 1.40 -1.01; O -1.27 -1.26 -0.40; O -0.19 -0.84 -2.77; Si 1.08 0.49 2.66; Si 0.41 2.53 -1.83; Si -1.53 -2.74 0.37; Mg -2.38 -0.43 -2.04; O 2.39 -0.08 -2.13; O 1.61 -1.06 2.58; Si 1.17 0.04 -3.15; O 2.20 1.60 2.30; O -2.07 -2.27 1.82"}}}, "+4": {"mean_from_its_crystal_eV": {"r²SCAN": 4.65, "r²SCAN+rVV10": 4.31, "PBEsol": 4.04}, "mean_from_the_free_atom_eV": {"r²SCAN": 0.77, "r²SCAN+rVV10": 0.25, "PBEsol": -0.11, "HSE06": -0.32, "DD-PBE0": -1.33}, "r²SCAN_lowest_sites": {"cell 1": {"from_its_crystal_eV": 4.65, "charge_correction_in_that_eV": 3.17, "film's_bonds_changed": {"broken": {"Mg–O": 11, "Si–O": 1}, "made": {"Mg–O": 7, "Si–O": 1}}, "neighbours_Å": "O 1.85, O 1.85, O 1.86, O 1.89, O 1.93", "guest's_Bader_charge_e": 2.53, "cell's_moment_μB": 0, "atoms_within_3.6_Å_of_the_guest_xyz": "O -1.00 1.35 -0.77; O 0.79 -0.47 -1.61; O -1.62 -0.92 -0.10; O 1.05 -1.24 0.97; O 1.16 1.31 0.82; O -0.58 0.40 2.39; Si 0.25 1.75 2.13; Mg -0.19 1.18 -2.56; Mg -2.92 0.56 -0.60; Si -1.87 -2.53 -0.32; Mg -0.37 -1.62 2.73; Si 2.54 -0.95 1.70; O -0.53 -3.17 0.31; Mg 3.01 1.43 -0.22; Si 1.55 -1.64 -2.52; O -0.67 2.99 1.76"}, "cell 2": {"from_its_crystal_eV": 4.66, "charge_correction_in_that_eV": 3.29, "film's_bonds_changed": {"broken": {"Mg–O": 10, "Si–O": 2}, "made": {"Mg–O": 9, "Si–O": 2}}, "neighbours_Å": "O 1.71, O 1.73, O 1.78, O 1.79", "guest's_Bader_charge_e": 2.55, "cell's_moment_μB": 0, "atoms_within_3.6_Å_of_the_guest_xyz": "O 0.51 -1.10 -1.20; O 0.72 -0.26 1.55; O -1.76 -0.21 0.19; O 0.05 1.77 -0.31; Mg -2.20 1.62 1.08; Si 1.39 -2.45 -0.93; Si 0.10 0.18 3.02; Si 0.34 2.53 -1.80; Si -2.64 -1.59 0.56; O -1.46 0.58 2.84; O 1.06 1.46 -2.75; O 2.99 0.80 -1.17; O 2.61 -2.07 0.03; Mg 0.89 2.80 1.59; O -2.03 -2.78 -0.39"}}}}, "doubts": ["Some of these results are doubtful; see the notes after them."], "notes_on_the_results": {"doubts": ["At charge +1 in cell 2, the film ends 0.36 eV lower in r²SCAN once the guest is taken out again, and that gain isn't counted."]}, "run_times": ["the guest's starting places, by geometry alone, 2 runs: 12 to 18 s each on 4 vCPUs (AMD EPYC 9755).", "relaxations with a learned potential, and not DFT, 20 runs (111 atoms): 7 to 35 s each on one shared H100.", "relaxations at each charge, in r²SCAN at the searches' cutoff, in our DFT code, 2 runs (111 atoms): 138 to 141 s each on one H100.", "relaxations at each charge, in r²SCAN at the searches' cutoff, in our DFT code, 12 runs (111 atoms): 304 to 980 s each on 4 vCPUs (AMD EPYC 9755).", "relaxations of the film with the guest taken out, in r²SCAN at the searches' cutoff, in our DFT code, 5 runs (110 atoms): 256 to 735 s each on 4 vCPUs (AMD EPYC 9755).", "single points in r²SCAN, with the search for lower states, in our DFT code, 5 runs (110 atoms): 93 to 264 s each on 8 vCPUs (AMD EPYC 9755).", "single points in r²SCAN, then r²SCAN+rVV10, then PBEsol, with the search for lower states, in our DFT code, 12 runs (110 to 111 atoms): 44 to 499 s each on 8 vCPUs (AMD EPYC, AMD EPYC 9755).", "single points in HSE06, then DD-PBE0, with the search for lower states, in our DFT code, 2 runs (110 atoms): 12 s each on one H200.", "single points in HSE06, then DD-PBE0, with the search for lower states, in our DFT code, 9 runs (111 atoms): 17 to 48 s each on one H100.", "single points in HSE06, then DD-PBE0, with the search for lower states, in our DFT code (111 atoms): 189 s on 16 vCPUs (Intel Xeon 6975P-C).", "the free atom in r²SCAN, in our DFT code (1 atoms): 193 s on 8 vCPUs (AMD EPYC).", "the free atom in r²SCAN+rVV10, in our DFT code (1 atoms): 156 s on 8 vCPUs (AMD EPYC).", "the free atom in PBEsol, in our DFT code (1 atoms): 48 s on 8 vCPUs (AMD EPYC).", "the free atom in HSE06, in our DFT code (1 atoms): 116 s on 8 vCPUs (AMD EPYC).", "the free atom in DD-PBE0, in our DFT code (1 atoms): 97 s on 8 vCPUs (AMD EPYC 9755).", "the guest's own crystal, relaxed in r²SCAN, in our DFT code (2 atoms): 9 s on 8 vCPUs (AMD EPYC).", "the guest's own crystal, relaxed in r²SCAN+rVV10, in our DFT code (2 atoms): 16 s on 8 vCPUs (AMD EPYC).", "the guest's own crystal, relaxed in PBEsol, in our DFT code (2 atoms): 8 s on 8 vCPUs (AMD EPYC)."]}